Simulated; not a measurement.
{"formula": "PbWO4", "space_group": "I4_1/a", "property": "the gap and the moments in a hybrid functional", "method": {"name": "a hybrid functional, starting from the crystal as relaxed in r²SCAN", "program": "dft", "settings": {"hybrid": "B3LYP"}, "run_in": "B3LYP", "as_run": ["The DFT code calculated the crystal as relaxed in r²SCAN, with no atom moved, in B3LYP, which has 20% exact exchange at every range, with parameters fitted to molecules."], "in_general": "Bands and any moments are made self-consistent in the hybrid from the ground state's magnetic order, with atoms held and without spin–orbit coupling. The less a crystal screens, the more exact exchange it needs. In our tests against 125 nonmagnetic solids' measured gaps, HSE06 was mostly nearer where PBE0 gave under 5 eV, which averaged 0.5 too wide. PBE0 was nearer above. Beyond 6.5 eV both fell short. The DFT code gives the levels and the moments, and our own scripts find the band edges among them.", "caveats": ["Spin–orbit coupling, which is left out, may narrow this gap. In our tests on 186 insulators with lead, pooled over methods from PBE and r²SCAN to hybrids and G₀W₀, it took 0.3 eV off the gap in the median, and up to 1.4."]}, "notes": ["The DFT code calculated the crystal as relaxed in r²SCAN, with no atom moved, in B3LYP, which has 20% exact exchange at every range, with parameters fitted to molecules."], "structure": {"origin_choice": 2, "cell": {"a": 5.482, "c": 12.029}, "sites": [["Pb", "4a", 0, 0.25, 0.125], ["W", "4b", 0, 0.25, 0.625], ["O", "16f", 0.1412, 0.0182, 0.7073]], "relaxed_in": "r²SCAN", "starting_structure": "a measured one from the Crystallography Open Database"}, "values": {"band_gap_by_B3LYP_in_eV": 4.83}, "notes_on_the_results": {"notes": ["Band gap (B3LYP): 4.83 eV, indirect, from a point near k = (0.34, 0.4, 0) to a point near k = (0.48, 0.02, 0). The least direct gap is 4.95 eV, at a point near k = (0.46, 0, 0). Spin–orbit coupling, which is left out, may narrow this gap. In our tests on 186 insulators with lead, pooled over methods from PBE and r²SCAN to hybrids and G₀W₀, it took 0.3 eV off the gap in the median, and up to 1.4. r²SCAN's own gap is 3.67 eV, and its least direct gap is 3.78 eV. Here k is in the reciprocal axes of the conventional cell."]}, "run_times": {"this_calculation": ["B3LYP single point with band energies (12 atoms, 32 k-points, bands at 5 k-points): 41 s on 16 vCPUs (AMD EPYC)."]}}